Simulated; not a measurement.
{"formula": "C5H7Br3N2", "space_group": "P2_1/c", "property": "spin–orbit splittings at the band edges", "method": {"name": "r²SCAN with spin–orbit coupling", "program": "dft", "known_error": "In our tests on 11 semiconductors with no atom heavier than tellurium, r²SCAN's split-off energies were typically 5% under the measured ones (in Carrier and Wei, arXiv:cond-mat/0403409), while its gaps are usually too narrow, and its spin splittings have had only one test against measurement (Sakano et al., arXiv:1205.3005)."}, "notes": ["The bands, and so the gap, were made self-consistent with spin–orbit coupling, with no atom moved.", "The crystal has an inversion, which with time reversal keeps every level twofold, so no band's spins are split.", "Coordinates of k are in the reciprocal axes of the conventional cell.", "The remaining notes are on the crystal's structure and ground state.", "In a crystal of molecules, the gap in r²SCAN+rVV10 was typically 35 to 45% narrower than by G₀W₀ in our tests."], "values": {"r²SCAN_gap_without_the_coupling_eV": 4.27, "r²SCAN_gap_with_the_coupling_eV": 4.22, "valence_top_at": "zone-boundary point k = (0.5, 0, 0)", "conduction_bottom_at": "zone-boundary point k = (0.5, 0, 0)", "valence_spin_splitting_meV": 0, "valence_spin_splitting_coefficient_α_eV_Å": 0, "conduction_spin_splitting_meV": 0, "conduction_spin_splitting_coefficient_α_eV_Å": 0}, "structure": {"cell": {"a": 5.565, "b": 11.156, "c": 14.266, "beta": 103.9}, "sites": [["C", "4e", 0.0242, 0.1316, 0.4097], ["C", "4e", 0.057, 0.1523, 0.7805], ["C", "4e", 0.2411, 0.1891, 0.8677], ["C", "4e", 0.433, 0.2168, 0.5019], ["C", "4e", 0.4228, 0.689, 0.5116], ["H", "4e", 0.0077, 0.2273, 0.7307], ["H", "4e", 0.0414, 0.6224, 0.0245], ["H", "4e", 0.092, 0.0456, 0.3904], ["H", "4e", 0.1106, 0.6181, 0.7014], ["H", "4e", 0.1269, 0.662, 0.1489], ["H", "4e", 0.1345, 0.0802, 0.7456], ["H", "4e", 0.4874, 0.558, 0.6278], ["N", "4e", 0.2245, 0.2184, 0.4258], ["N", "4e", 0.4542, 0.1325, 0.9051], ["Br", "4e", 0.1186, 0.638, 0.437], ["Br", "4e", 0.4135, 0.0859, 0.222], ["Br", "4e", 0.4799, 0.1057, 0.6018]], "relaxed_in": "r²SCAN+rVV10", "starting_structure": "a measured one from the Crystallography Open Database"}, "ground_state": {"method": "r²SCAN+rVV10", "program": "dft", "energy_above_hull_meV_per_atom": 252, "magnetic_order": "none"}, "notes_on_the_results": {"notes": ["Without the coupling, neither edge is a threefold level that lies clear of the other bands, so no split-off energy is given."]}, "run_times": {"this_property": ["r²SCAN single point, 2 runs (68 atoms): 12 s (12 k-points) and 36 s (48 k-points) on 16 vCPUs (Intel Xeon).", "r²SCAN single point with band energies, 2 runs (68 atoms, 12 k-points): 22 s (bands at 18 k-points) and 55 s (bands at 62 k-points) on 16 vCPUs (Intel Xeon).", "r²SCAN+SOC single point with band energies (68 atoms, 12 k-points, with a search for the band edges over many further k-points): 73 s on 16 vCPUs (Intel Xeon).", "Together these used 53 vCPU-minutes."]}}